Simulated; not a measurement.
{"formula": "BaPtF", "space_group": "R-3m", "property": "Seebeck coefficient against doping and temperature", "of": {"carriers": "holes"}, "method": {"name": "Boltzmann equation at a constant relaxation time, on r²SCAN's bands with spin–orbit coupling", "program": "The DFT code and BoltzTraP2 26.3.1", "known_error": "In our tests on 18 doped crystals with gaps under 1 eV in r²SCAN, it missed 76 measured coefficients by 24 μV/K in the median, and nine in ten by under 100. Our checks add no k-points between the lines that a note describes, so a value can occasionally be off by several times what they show, above all where many bands cross near an edge, as in a supercell."}, "notes": ["The undoped values hang on the gap, and the coefficient above all on the assumption that electrons and holes have the same relaxation time. At 300 K they hold only for a perfect crystal, since a real one's defects can outnumber so few carriers.", "Each mass is that of one parabolic band with as many holes and the same conductivity or Seebeck coefficient. Those are of the holes alone, and count the undoped crystal's own among them.", "While one sign of carrier conducts, the coefficient depends on how the relaxation time changes with energy, and not on its length. The second set of values has scattering in proportion to the density of states, which in doped crystals missed measurements by more, nearly always falling short, and sometimes had the wrong sign.", "Doping only moves the Fermi level in the static crystal's bands, which is crude at 10²¹ per cm³. Phonon drag and polarons are left out, and whether the crystal can be so doped or so heated isn't calculated."], "caution": "Some of these results are doubtful; see the notes after them.", "structure": {"cell": {"a": 4.382, "c": 25.036}, "sites": [["Ba", "6c", 0, 0, 0.0934], ["Pt", "6c", 0, 0, 0.3346], ["F", "6c", 0, 0, 0.2007]], "relaxed_in": "r²SCAN", "starting_structure": "a calculated one from the Alexandria database"}, "values": {"net_doping_per_cm3": [1e+18, 1e+19, 1e+20, 1e+21], "seebeck_coefficient_microvolt_per_K": {"300 K": [758, 560, 362, 162], "600 K": [-213, 448, 402, 203], "900 K": [-201, -135, 344, 236]}, "seebeck_coefficient_with_scattering_by_density_of_states_microvolt_per_K": {"300 K": [710, 546, 348, 155], "600 K": [-401, -440, 296, 199], "900 K": [-250, -278, -299, 191]}, "seebeck_coefficient_by_axis_microvolt_per_K": {"a": {"300 K": [758, 560, 362, 162], "600 K": [-156, 481, 403, 203], "900 K": [-176, -93, 363, 236]}, "c": {"300 K": [null, null, null, null], "600 K": [-454, -591, null, null], "900 K": [-299, -329, -472, null]}}, "conductivity_over_relaxation_time_1e18_per_ohm_m_s": {"300 K": [0.0093, 0.093, 0.94, 9.9], "600 K": [0.087, 0.11, 0.91, 8.9], "900 K": [0.81, 0.64, 0.92, 8.0]}, "conductivity_over_relaxation_time_by_axis_1e18_per_ohm_m_s": {"a": {"300 K": [0.014, 0.14, 1.4, 15], "600 K": [0.11, 0.15, 1.4, 13], "900 K": [0.97, 0.79, 1.4, 12]}, "c": {"300 K": [null, null, null, null], "600 K": [0.05, 0.0097, 0.0012, null], "900 K": [0.49, 0.34, 0.063, null]}}, "undoped_seebeck_coefficient_microvolt_per_K": {"300 K": -602, "600 K": -294, "900 K": -206}, "undoped_seebeck_coefficient_with_scattering_by_density_of_states_microvolt_per_K": {"300 K": -771, "600 K": -373, "900 K": -246}, "undoped_seebeck_coefficient_by_axis_microvolt_per_K": {"a": {"300 K": -542, "600 K": -259, "900 K": -183}, "c": {"300 K": -820, "600 K": -423, "900 K": -295}}, "undoped_conductivity_over_relaxation_time_1e18_per_ohm_m_s": {"300 K": 0.00041, "600 K": 0.11, "900 K": 0.84}, "undoped_conductivity_over_relaxation_time_by_axis_1e18_per_ohm_m_s": {"a": {"300 K": 0.00048, "600 K": 0.13, "900 K": 1.0}, "c": {"300 K": 0.00027, "600 K": 0.071, "900 K": 0.52}}, "undoped_carriers_of_each_sign_per_cm3": {"300 K": 4700000000000000.0, "600 K": 1.4e+18, "900 K": 1.1e+19}, "fermi_level_below_the_valence_band_top_eV": {"300 K": [-0.17, -0.11, -0.05, 0.02], "600 K": [-0.35, -0.26, -0.14, -0.01], "900 K": [-0.42, -0.39, -0.25, -0.06]}, "conductivity_mass_in_electron_masses": {"300 K": [3.0, 3.0, 3.0, 2.8], "600 K": [3.1, 3.1, 3.1, 3.1], "900 K": [3.4, 3.4, 3.4, 3.5]}, "seebeck_mass_in_electron_masses": {"300 K": [7.8, 7.8, 7.7, 6.8], "600 K": [5.4, 5.4, 5.4, 4.9], "900 K": [4.6, 4.6, 4.6, 4.4]}, "highest_power_factor_over_relaxation_time_1e10_W_per_m_K2_s": {"300 K": 26, "600 K": 37, "900 K": 44}, "doping_at_that_power_factor_per_cm3": {"300 K": 9e+20, "600 K": 1e+21, "900 K": 1e+21}, "seebeck_coefficient_at_that_power_factor_microvolt_per_K": {"300 K": 168, "600 K": 203, "900 K": 236}, "gap_of_these_bands_eV": 0.49}, "ground_state": {"method": "r²SCAN", "program": "dft", "energy_above_hull_meV_per_atom": 66, "magnetic_order": "none"}, "notes_on_the_results": {"notes": ["The undoped crystal's own electrons and holes change the coefficient by 10 μV/K or more up to 10¹⁹ per cm³ at 600 K and up to 10²⁰ at 900 K, and the second set's often at heavier doping and lower temperature too. Those values, of which some even have their sign reversed, hang on the gap, and on giving electrons and holes the same relaxation time. r²SCAN usually makes a gap too narrow. HSE06 gives these bands a gap of 0.75 eV.", "The bands have a gap of 0.49 eV, against a gap of 0.54 eV without spin–orbit coupling.", "Within 0.3 eV of their top, the valence bands have maxima at a point near k = (0.33, 0.33, 0.5) (2 valleys), at the zone-boundary point k = (0.5, 0, 0.5) (3 valleys, 0.04 eV lower), at a point near k = (0.33, 0.33, 0) (2 valleys, 0.20 eV lower) and at a point near k = (0.14, 0.43, 1.08) (6 valleys, 0.23 eV lower). Here k is in the reciprocal axes of the conventional cell. Valleys with a barrier of under 15 meV between them count as one. Where two bands cross, the interpolation can make the crossing look like a valley.", "The sums count the calculated bands' states within 1.2 eV of the band edges, with BoltzTraP2's limit on the Fermi function's argument (fd._FD_XMAX) set to 60. For the second set, our script finds the mean squared velocity at each energy in bins of 0.005 meV, on up to eight randomly shifted k-meshes.", "BoltzTraP2 interpolated the bands from 814 k-points that symmetry leaves distinct, and misses further points near the edges by about 1 meV. The crystal's lattice planes lie up to 8.3 Å apart, so each k-point near a band edge was put on a line of 16 across the zone, at right angles to those planes. As a check, the sums were repeated with lines of half as many, and with a Fourier series that is smoother from one line to the next, each time with other random shifts. That changes the given tables of Seebeck coefficients and conductivities by 4% or less, with a coefficient's size taken as at least 86 μV/K and at most 500. Any that it changes by over 5%, or doesn't give, is null, as is an axis's coefficient wherever its conductivity is. So is any mass or power factor that rests on one, or itself changes by over 10%, or whose best doping isn't settled.", "The values without an axis are for grains of all orientations side by side. It can conduct under 5% as well along c as it does at best, so the coefficient there is of little use, and a few carriers of the other sign can set it.", "The highest power factor is sought among the dopings of 10¹⁷ to 10²¹ per cm³ that give the coefficient the carriers' own sign, and leave the Fermi level within 0.5 eV of the gap. At 600 and 900 K it is still rising at one of those limits.", "The remaining notes are on the crystal's structure and ground state.", "In our tests on compounds of Rh, Ir, Pd, Pt or Au with oxygen or a halogen, so narrow a gap in r²SCAN was typically 45 to 65% narrower than HSE06's, which may itself be too wide."]}, "run_times": {"this_property": ["r²SCAN+SOC single point with band energies, 3 runs (6 atoms, 196 k-points): from 10 s (bands at 42 k-points) to 19 s (bands at 144 k-points) on 16 vCPUs (Intel Xeon), summing to 40 s.", "r²SCAN+SOC single point with band energies, 3 runs (6 atoms, 196 k-points, bands at 213 k-points): 52 to 74 s each on 4 vCPUs (Intel Xeon), summing to 3.2 min.", "BoltzTraP2, band interpolation and Boltzmann transport, 3 runs (6 atoms, 5 bands): from 9 s to 10 s (both of those: 814 irreducible k-points) on 4 vCPUs (AMD EPYC), summing to 28 s.", "BoltzTraP2, band interpolation and search for valleys (6 atoms, 5 bands, 181 irreducible k-points): 3 s on 4 vCPUs (AMD EPYC).", "Together these used 26 vCPU-minutes."]}}